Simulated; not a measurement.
{"formula": "Mg4Au5Sb", "space_group": "P4/mmm", "property": "Mössbauer parameters", "of": {"nucleus": "197Au"}, "method": {"name": "r²SCAN", "program": "dft", "known_error": "Those of linear gold(I) were 11 to 38% too small, and those of square-planar gold(III) up to 1.9 mm/s off, most of all where the measured one is near zero."}, "notes": ["Spin–orbit coupling is left out, which can move the gradients at and beside Au and Sb. In our tests it moved some heavy elements' by next to nothing, and Bi's in Bi₂Se₃ by over half.", "The line was fitted to shifts from −1.47 to +2.45 mm/s, so one outside that range may be further off."], "caution": "Some of these results are doubtful; see the notes after them.", "structure": {"cell": {"a": 3.324, "c": 16.742}, "sites": [["Mg", "2g", 0, 0, 0.0958], ["Mg", "2g", 0, 0, 0.2873], ["Au", "1c", 0.5, 0.5, 0], ["Au", "2h", 0.5, 0.5, 0.1925], ["Au", "2h", 0.5, 0.5, 0.3769], ["Sb", "1b", 0, 0, 0.5]], "relaxed_in": "r²SCAN", "starting_structure": "a calculated one from the Alexandria database"}, "values": {"sites": {"Au1": {"isomer_shift_mm_per_s": null, "quadrupole_splitting_mm_per_s": -0.04}, "Au2": {"isomer_shift_mm_per_s": null, "quadrupole_splitting_mm_per_s": -0.43, "Vzz_1e21_V_per_m2": -4.01, "asymmetry": 0, "Vzz_axis": "along c (towards a neighbouring Au)"}, "Au3": {"isomer_shift_mm_per_s": null, "quadrupole_splitting_mm_per_s": -0.84, "Vzz_1e21_V_per_m2": -7.89, "asymmetry": 0, "Vzz_axis": "along c (towards a neighbouring Au)"}}}, "ground_state": {"method": "r²SCAN", "program": "dft", "energy_above_hull_meV_per_atom": 88, "magnetic_order": "none"}, "notes_on_the_results": {"notes": ["The parameters are for atoms at rest. Velocities are for the γ ray of 77.3 keV. The splitting has the sign of eQVzz, for the ground level's tabulated quadrupole moment Q of +547 mb (Stone, IAEA, INDC(NDS)-0833, 2021). A site's number counts its element's sites in the structure's order.", "At Au1 the isomer shift comes out as +4.38 mm/s.", "At Au1, a coarser mesh of k-points changes the quadrupole splitting by 0.03 mm/s.", "So its gradient, in 10²¹ V/m², isn't given as a value: Vzz = −0.36 along c and η = 0.", "At Au2 the isomer shift comes out as +4.19 mm/s.", "At Au2, a coarser mesh of k-points changes the quadrupole splitting by 0.03 mm/s.", "At Au3 the isomer shift comes out as +3.90 mm/s.", "By Löwdin's projections in the DFT code, Au1's d orbitals hold 9.84 electrons, and dxy + dx²−y² − (dxz + dyz)/2 − dz² is 0.00, with z along the axis of Vzz; Au2's d orbitals hold 9.83 electrons, and dxy + dx²−y² − (dxz + dyz)/2 − dz² is +0.01, with z along the axis of Vzz; Au3's d orbitals hold 9.78 electrons, and dxy + dx²−y² − (dxz + dyz)/2 − dz² is +0.02, with z along the axis of Vzz. These counts move charge from anions to cations, so they compare only between sites with like neighbours, and to about 0.03 electron. A positive imbalance makes Vzz more positive, but uneven p orbitals, which aren't counted, often outweigh it.", "The isomer shift is against a source in Pt, from the density at the nucleus by a straight line that is fitted to the measured shifts of 12 sites. It misses those by nearly a fifth of their range, so the shift isn't given as a value."]}, "run_times": {"this_property": ["r²SCAN single point with electric field gradients (10 atoms, 2,166 k-points): 1.9 min on 4 vCPUs (Intel Xeon).", "r²SCAN single point with electric field gradients on a coarser k-mesh as a check (10 atoms, 1,024 k-points): 95 s on 4 vCPUs (Intel Xeon).", "r²SCAN single point (10 atoms, 484 k-points): 25 s on 4 vCPUs (AMD EPYC).", "Together these used 16 vCPU-minutes."]}}